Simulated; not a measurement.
{"formula": "Hf5NbRu6", "space_group": "Immm", "property": "relaxed structure and formation energy", "method": {"name": "r²SCAN", "program": "dft", "known_error": "On alloys and other crystals with few anions or none in our tests, it missed measured formation enthalpies by 0.05 eV per atom and volumes by 1.5% on average. Its competing phases and elements may have used any of our builds. Put on one zero, their energies agreed within 0.13 meV per atom in nine of ten, but about one magnetic run in fifty ended in another state."}, "notes": ["A learned potential took the relaxation's first steps, and DFT finished it. No distortion of lower symmetry was looked for, except any that an order of spins or orbitals brings, so the crystal may be unstable against one.", "The values with spin–orbit coupling rest on a further run, with no atom moved. All the others leave it out.", "The hull is built from a list of measured and predicted phases of these elements, in the same method. Most of those were relaxed by a learned potential and then loosely by DFT, which in a few left the potential's cell as it was.", "In our tests the cohesive energies of 22 transition metals missed by 0.4 eV per atom on average, and a compound carries its elements' errors in proportion.", "The states at the Fermi level are averaged over about 0.1 eV.", "A label such as Hf1 counts that element's sites, in the structure's order.", "The formation energy is relative to hcp Hf, bcc Nb and hcp Ru.", "Our list of phases has no other structure of this formula, so none was compared."], "values": {"formation_energy_eV_per_atom": -0.754, "energy_above_hull_meV_per_atom": 18, "cohesive_energy_eV_per_atom": 7.09, "band_gap_eV": 0.0, "states_at_fermi_level_per_eV_per_atom": 0.35, "unenhanced_sommerfeld_coefficient_mJ_per_K2_per_mol_of_atoms": 0.83, "density_g_per_cm3": 13.24, "volume_Å3_per_atom": 16.64, "magnetic_order": "none", "formation_energy_with_spin_orbit_eV_per_atom": -0.763, "band_gap_with_spin_orbit_eV": 0.0, "states_at_fermi_level_with_spin_orbit_per_eV_per_atom": 0.35, "dimensions_of_bonding": 3, "is_polar": false, "nearest_neighbours_Å": {"Hf–Ru": 2.76, "Nb–Ru": 2.76}, "neighbours": {"Hf1": "8 Ru (4 at 2.77 and 4 at 2.80 Å), 2 Nb at 3.22 Å and 4 Hf at 3.22 Å", "Hf2": "8 Ru (2 at 2.76, 4 at 2.78 and 2 at 2.82 Å), 2 Nb at 3.21 Å and 4 Hf at 3.22 Å", "Hf3": "8 Ru (6 at 2.79 and 2 at 2.80 Å) and 6 Hf at 3.22 Å", "Nb": "8 Ru (4 at 2.76 and 4 at 2.78 Å) and 6 Hf (4 at 3.21 and 2 at 3.22 Å)", "Ru1": "6 Hf (2 at 2.76 and 4 at 2.80 Å), 2 Nb at 2.78 Å and 6 Ru (1 at 3.19, 4 at 3.20 and 1 at 3.25 Å)", "Ru2": "1 Nb at 2.76 Å, 7 Hf at 2.77 to 2.82 Å and 6 Ru (3 at 3.20 and 3 at 3.24 Å)"}, "lowest_mixture_of_other_formulas": [{"formula": "HfRu", "space_group": "Pm-3m", "share_of_atoms": 0.833, "formation_energy_eV_per_atom": -0.864, "structure_is_from": "the Materials Project"}, {"formula": "NbRu", "space_group": "Immm", "share_of_atoms": 0.167, "formation_energy_eV_per_atom": -0.309, "structure_is_by_analogy": true}], "energy_above_that_mixture_meV_per_atom": 18}, "structure": {"cell": {"a": 4.549, "b": 6.436, "c": 13.639}, "sites": [["Hf", "2a", 0, 0, 0], ["Hf", "4i", 0, 0, 0.3343], ["Hf", "4j", 0.5, 0, 0.167], ["Nb", "2d", 0.5, 0, 0.5], ["Ru", "4h", 0, 0.2475, 0.5], ["Ru", "8l", 0, 0.2514, 0.1653]], "relaxed_in": "r²SCAN", "before_relaxation": {"source": "a guess, made by putting other elements into another crystal's structure, and relaxing or resizing it with learned potentials", "space_group": "Immm", "cell": {"a": 4.567, "b": 6.462, "c": 13.696}, "sites": [["Hf", "2a", 0, 0, 0], ["Hf", "4i", 0, 0, 0.3338], ["Hf", "4j", 0.5, 0, 0.1669], ["Nb", "2d", 0.5, 0, 0.5], ["Ru", "4h", 0, 0.2457, 0.5], ["Ru", "8l", 0, 0.2521, 0.165]]}}, "notes_on_the_results": {"notes": ["The relaxed crystal is itself among the listed phases, one built by analogy with a form of Hf₅Ru₆Al.", "No lower state came from starting with parallel spins."]}, "run_times": {"relaxation_and_ground_state": ["The learned potential PET-MAD, first guess at the structure, which DFT may not use (12 atoms): 10 s on 4 vCPUs (Intel Xeon).", "r²SCAN single point, 4 runs (12 atoms): from 11 s (160 k-points, light settings) to 32 s (160 k-points, spin-polarised, light settings) on 4 vCPUs, summing to 84 s.", "r²SCAN single point (12 atoms, 480 k-points): 11 s on 16 vCPUs (AMD EPYC).", "r²SCAN relaxation (12 atoms, 192 k-points, 5 steps): 11 s on 16 vCPUs (AMD EPYC).", "r²SCAN single point with band energies (12 atoms, 240 k-points, bands at 194 k-points): 17 s on 16 vCPUs (AMD EPYC).", "r²SCAN single point with density of states (12 atoms, 135 k-points, 1,080-point k-mesh for the density of states): 12 s on 16 vCPUs (AMD EPYC).", "r²SCAN+SOC single point with density of states (12 atoms, 135 k-points, 1,080-point k-mesh for the density of states): 63 s on 16 vCPUs (AMD EPYC).", "Together these used 37 vCPU-minutes."]}}